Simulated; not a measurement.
{"formula": "LiPaSb2S6", "space_group": "R3", "property": "band gap", "method": {"name": "HSE06, without phonons or spin–orbit coupling, but for the values that name the coupling", "program": "dft", "known_error": "In our three tests on gaps that end in an empty f level, HSE06 without spin–orbit coupling lay 0 to 1.1 eV above the measured optical gap."}, "notes": ["HSE06's band edges were sought on its k-mesh, at points where the ground state's bands lie at or near their edges, and where its own levels pointed to a narrower gap. So a place that symmetry doesn't fix is usually taken from those bands, and is only rough.", "The change that spin–orbit coupling makes to the gap is from HSE06 made self-consistent with it.", "Coordinates of k are in the reciprocal axes of the conventional cell.", "The remaining notes are on the crystal's structure and ground state.", "Few compounds of Pa have been made, so a missing competing phase is likelier than usual."], "values": {"band_gap_eV": 2.32, "gap_type": "indirect, but nearly direct", "valence_top_at": "Γ", "conduction_bottom_at": "near k = (0, 0, 0.3)", "least_direct_gap_eV": 2.33, "least_direct_gap_at": "near k = (0, 0, 0.3)", "band_gap_with_spin_orbit_eV": 2.13, "least_direct_gap_with_spin_orbit_eV": 2.15}, "structure": {"cell": {"a": 6.932, "c": 18.166}, "sites": [["Li", "3a", 0, 0, 0], ["Pa", "3a", 0, 0, 0.4886], ["Sb", "3a", 0, 0, 0.3044], ["Sb", "3a", 0, 0, 0.8101], ["S", "9b", 0.0583, 0.6957, 0.0589], ["S", "9b", 0.0634, 0.3535, 0.5623]], "relaxed_in": "r²SCAN+rVV10", "starting_structure": "a calculated one from the Alexandria database"}, "ground_state": {"method": "r²SCAN+rVV10", "program": "dft", "energy_above_hull_meV_per_atom": 71, "band_gap_eV": 1.64, "band_gap_with_spin_orbit_eV": 1.44, "magnetic_order": "none"}, "notes_on_the_results": {"notes": ["At their nearest, the two edges' k-points lie 0.10 Å⁻¹ apart."]}, "run_times": {"this_property": ["HSE06 single point with band energies, 2 runs (10 atoms): 38 s (16 k-points, bands at 3 k-points) and 71 s (50 k-points, bands at 5 k-points) on 16 vCPUs (Intel Xeon).", "HSE06+SOC single point with band energies (10 atoms, 16 k-points, bands at 3 k-points): 2.5 min on 16 vCPUs (Intel Xeon).", "Together these used 68 vCPU-minutes."]}}